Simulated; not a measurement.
{"material": "amorphous As₁₈Sb₁₅Ge₁₁Se₅₆", "family": "infrared chalcogenide glasses", "design": {"base": "Se", "second": "Ge", "second_percent": 11, "third": "As", "third_percent": 18, "fourth": "Sb", "fourth_percent": 15}, "nominal_atomic_percent": {"As": 18.0, "Ge": 11.0, "Sb": 15.0, "Se": 56.0}, "method": "One cell of this glass, which learned potentials quenched from the melt and DFT then relaxed. One cell's values scatter about the glass's. The melts were cooled under a load, which was chosen to bring six trial glasses near their measured densities. So fast a quench leaves more disorder than a real glass has, and the composition may really crystallise or unmix. VASP then calculated the cells in r²SCAN+rVV10 at one k-point, without spin. A cell counts as relaxed if no force is over 0.15 eV/Å. A learned potential proposes how the ions follow a strain or a field, and directions in which it slides are pinned. That can leave one cell's modulus a fifth too high. The moduli are Voigt's averages, an upper bound. Neighbours are counted within 0.4 Å of the sum of their covalent radii but not across four-membered rings, and their means are over the atoms. The mean bond length averages each kind of bond's median. The formation energy is from the elements' crystals and molecules, whose runs had their own cutoff and k-meshes, with no correction. The electrons' responses are plain r²SCAN's. The spectrum is of independent electrons on a finer mesh, with the empty bands raised by HSE06's shift. Tauc's line is fitted where α is 100,000 to 400,000 per cm. The index is at 1550 nm, from that spectrum alone. The index leaves out the defects' absorption, below the Tauc gap or under 0.25 eV in r²SCAN. A nearly gapless cell's index can be a fifth from the others'.", "check_against_measurements": {"summary": "Against measurements on chalcogenide films and glasses, this method's mean error, and its root-mean-square error in a change, were: density 3% low and 4% (32 cases, and 1 with no value); Young's modulus 14% low and 20% (32 cases); index 7% high and 11% (18 cases); dielectric constant κ 4% high and 24% (8 cases, and 2 with no value); Tauc gap 22% low and 29% (27 cases). Over amorphous materials of all sorts, they were 1% high and 2% for 50 bond lengths, and 1% high and 13% for 53 coordination numbers. Between like materials the Tauc gap did no better than predicting no change. There were too few cases to judge dielectric constant κ. No formation energy or thermal conductivity was compared.", "properties": {"density": {"bar": "met", "least_change_taken_as_resolved": "10%"}, "Young's modulus": {"bar": "missed, with an error in a change of 20%, against a bar of 13% and 44% for predicting no change", "least_change_taken_as_resolved": "22%"}, "refractive index": {"bar": "missed, with an error in a change of 11%, against a bar of 3.5% and 22% for predicting no change", "least_change_taken_as_resolved": "13%"}, "mean bond length": {"bar": "missed, with an error in a change of 2.7% among films, against a bar of 2% and 22% for predicting no change", "least_change_taken_as_resolved": "4%"}, "mean coordination number": {"bar": "missed, with an error in a change of 13% (15% among films), against a bar of 10% and 69% for predicting no change", "least_change_taken_as_resolved": "17%"}}, "failed": {"Tauc gap, between like materials": "an error in a change of 29%, against a bar of 9% and 24% for predicting no change"}}, "atoms_in_the_cell": {"As": 17, "Ge": 11, "Sb": 15, "Se": 55}, "density_g_per_cm3": 4.748, "youngs_modulus_gpa": 22.527, "mean_coordination": 2.551, "mean_bond_length_angstrom": 2.498, "formation_energy_ev_per_atom": -0.144, "static_dielectric_constant": 15.554, "refractive_index": 2.961, "tauc_gap_ev": 1.589, "bulk_modulus_gpa": 17.303, "shear_modulus_gpa": 8.779, "electronic_dielectric_constant": 8.447, "hse06_gap_between_levels_at_gamma_ev": 1.787, "failures": [], "structure_from_the_learned_potential": {"cubic_cell_side_angstrom": 14.277, "positions_angstrom": {"As": [[0.315, 2.944, 14.004], [6.305, 5.236, 0.89], [1.036, 0.417, 8.751], [13.109, 9.622, 5.012], [10.283, 9.433, 13.815], [6.569, 2.106, 1.819], [4.385, 8.64, 7.923], [4.733, 3.36, 0.818], [13.067, 1.19, 13.212], [9.696, 9.914, 4.298], [9.918, 12.676, 6.687], [5.443, 14.145, 2.233], [7.58, 7.443, 7.352], [10.728, 0.35, 5.329], [7.632, 4.967, 4.391], [10.993, 9.047, 6.288], [6.474, 2.246, 11.115]], "Ge": [[9.836, 13.13, 1.945], [8.406, 14.139, 8.05], [8.243, 12.315, 13.685], [1.697, 8.753, 12.16], [12.56, 13.33, 4.268], [12.559, 9.828, 11.177], [4.587, 6.263, 12.275], [14.242, 2.686, 3.929], [6.22, 14.039, 10.984], [9.378, 7.165, 2.226], [10.263, 5.285, 7.198]], "Sb": [[0.092, 6.151, 5.873], [8.15, 5.015, 13.155], [3.274, 5.155, 8.856], [13.308, 4.599, 12.305], [2.844, 9.829, 4.713], [12.402, 13.325, 10.134], [4.279, 2.271, 12.712], [2.599, 9.098, 1.188], [0.66, 12.167, 14.031], [13.492, 5.842, 8.612], [13.093, 5.653, 1.911], [2.554, 12.985, 3.239], [2.949, 3.244, 5.384], [4.42, 12.624, 7.994], [7.048, 3.164, 8.233]], "Se": [[5.991, 5.683, 7.057], [8.24, 11.508, 5.448], [2.402, 7.653, 3.352], [9.141, 6.401, 8.926], [3.742, 8.122, 11.086], [6.111, 3.107, 3.987], [11.88, 3.865, 8.111], [1.863, 3.679, 2.965], [0.898, 4.061, 9.369], [8.913, 10.608, 12.201], [1.103, 1.25, 12.506], [11.599, 4.751, 0.025], [6.539, 8.862, 9.001], [0.279, 8.91, 10.294], [11.208, 6.761, 5.541], [0.67, 12.844, 10.288], [8.976, 3.642, 5.979], [9.333, 0.629, 3.441], [8.452, 7.969, 0.178], [12.656, 11.51, 12.879], [9.528, 1.62, 9.013], [11.661, 7.857, 2.304], [4.29, 11.0, 2.812], [11.271, 8.051, 12.091], [3.965, 13.779, 10.288], [4.392, 0.191, 4.399], [3.055, 4.463, 12.023], [13.606, 11.849, 5.838], [0.52, 2.711, 6.233], [13.044, 0.324, 7.918], [3.109, 10.491, 8.753], [0.541, 10.597, 1.822], [7.609, 12.593, 9.73], [8.051, 8.195, 3.936], [0.331, 8.682, 6.64], [4.175, 2.831, 8.342], [6.609, 5.745, 11.174], [4.99, 7.065, 0.145], [14.048, 0.482, 2.984], [6.064, 13.101, 13.196], [8.151, 2.398, 12.743], [9.882, 14.015, 14.026], [6.531, 0.881, 6.998], [2.731, 5.822, 6.242], [0.979, 7.448, 13.939], [12.04, 2.482, 11.462], [11.61, 10.928, 9.305], [2.531, 10.921, 12.773], [5.151, 9.45, 5.798], [3.289, 14.23, 1.055], [9.237, 4.802, 2.509], [12.196, 3.854, 3.611], [8.12, 11.516, 1.654], [11.835, 11.968, 2.464], [2.297, 13.673, 6.899]]}}, "structure_relaxed_by_dft": {"cubic_cell_side_angstrom": 14.232, "positions_angstrom": {"As": [[0.311, 3.005, 13.884], [6.339, 5.241, 0.949], [0.969, 0.415, 8.679], [13.08, 9.597, 4.987], [10.236, 9.368, 13.772], [6.607, 2.062, 1.769], [4.381, 8.613, 7.857], [4.76, 3.364, 0.847], [12.98, 1.276, 13.074], [9.677, 9.872, 4.27], [9.904, 12.628, 6.706], [5.382, 14.079, 2.144], [7.583, 7.424, 7.362], [10.746, 0.385, 5.381], [7.576, 4.925, 4.328], [10.976, 9.002, 6.288], [6.458, 2.227, 11.084]], "Ge": [[9.792, 13.075, 1.999], [8.386, 14.093, 8.049], [8.2, 12.258, 13.662], [1.678, 8.728, 12.126], [12.528, 13.298, 4.305], [12.498, 9.738, 11.125], [4.585, 6.294, 12.299], [14.229, 2.695, 3.972], [6.163, 13.979, 10.969], [9.381, 7.1, 2.222], [10.253, 5.254, 7.132]], "Sb": [[0.134, 6.111, 5.777], [8.157, 4.965, 13.128], [3.331, 5.204, 8.827], [13.253, 4.724, 12.196], [2.838, 9.819, 4.673], [12.29, 13.224, 10.105], [4.286, 2.284, 12.684], [2.599, 9.069, 1.161], [0.614, 12.155, 13.976], [13.397, 5.872, 8.494], [13.071, 5.589, 1.886], [2.497, 12.951, 3.218], [3.045, 3.233, 5.387], [4.38, 12.573, 7.968], [6.979, 3.136, 8.239]], "Se": [[5.959, 5.684, 7.029], [8.237, 11.524, 5.391], [2.428, 7.623, 3.326], [9.168, 6.356, 8.908], [3.773, 8.171, 11.098], [6.112, 2.996, 3.976], [11.885, 3.811, 7.982], [1.904, 3.653, 2.979], [0.901, 4.215, 9.419], [8.861, 10.556, 12.164], [1.054, 1.282, 12.406], [11.552, 4.712, 0.019], [6.52, 8.863, 8.983], [0.283, 8.856, 10.24], [11.202, 6.727, 5.47], [0.62, 12.807, 10.232], [8.924, 3.634, 5.943], [9.326, 0.632, 3.483], [8.406, 7.911, 0.182], [12.577, 11.445, 12.799], [9.475, 1.611, 9.06], [11.661, 7.808, 2.272], [4.267, 10.973, 2.741], [11.213, 7.965, 12.048], [3.899, 13.678, 10.28], [4.372, 0.196, 4.338], [3.062, 4.49, 11.996], [13.526, 11.809, 5.897], [0.601, 2.72, 6.268], [12.916, 0.34, 7.896], [3.057, 10.43, 8.678], [0.532, 10.562, 1.814], [7.572, 12.542, 9.726], [8.051, 8.107, 3.955], [0.387, 8.63, 6.578], [4.144, 2.819, 8.377], [6.636, 5.81, 11.203], [4.922, 7.032, 0.255], [13.992, 0.493, 3.003], [6.009, 13.025, 13.179], [8.063, 2.316, 12.814], [9.874, 13.929, 14.019], [6.521, 0.847, 6.97], [2.763, 5.818, 6.204], [0.931, 7.418, 13.891], [12.031, 2.617, 11.295], [11.544, 10.812, 9.242], [2.501, 10.913, 12.734], [5.158, 9.475, 5.751], [3.199, 0.006, 1.027], [9.241, 4.726, 2.503], [12.161, 3.82, 3.624], [8.09, 11.436, 1.671], [11.79, 11.91, 2.525], [2.306, 13.676, 6.845]]}}, "run_times": ["melt and quench on a learned NEP in LAMMPS, and an anneal on PET-MAD-S 1.6, 6 runs (98 to 102 atoms): 948 to 1,202 s each on 4 vCPUs (AMD EPYC).", "r²SCAN+rVV10 relaxation in VASP, 6 runs (98 to 102 atoms): 335 to 2,470 s each on 16 vCPUs (AMD EPYC, Intel Xeon).", "r²SCAN response to a field in VASP, 4 runs (98 to 102 atoms): 2,001 to 2,512 s each on 16 vCPUs (AMD EPYC).", "r²SCAN+rVV10 force constants in VASP, 4 runs (98 to 102 atoms): 489 to 1,358 s each on 16 vCPUs (AMD EPYC).", "r²SCAN+rVV10 elastic constants in VASP, 6 runs (98 to 102 atoms): 883 to 1,161 s each on 16 vCPUs (AMD EPYC).", "HSE06 levels in VASP, 4 runs (98 to 102 atoms): 138 to 242 s each on 16 vCPUs (AMD EPYC, Intel Xeon).", "r²SCAN optical spectrum in VASP, 4 runs (98 to 102 atoms): 357 to 768 s each on 16 vCPUs (AMD EPYC, Intel Xeon)."]}